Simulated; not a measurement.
{"formula": "Cd2SnGeP4", "space_group": "I-4", "property": "second-order optical susceptibility", "method": {"name": "r²SCAN perturbation theory to third order, for the electrons at low frequency with the ions held", "program": "The DFT code, with our own scripts for the figures over directions", "known_error": "In our tests on CdTe, ZnGeP₂, GaAs and ZnO, whose gaps in r²SCAN are under 1.5 eV, the largest entries were 1.2, 1.2, 1.35 and 3.2 times those measured with infrared light (ZnO's by Zu et al., arXiv:2304.14532), and a smaller entry was far rougher."}, "notes": ["The response has local fields but no excitons, and keeps r²SCAN's own gap, which is about 1.0 eV on its k-mesh, though a mesh can miss the band edges.", "d is half of χ⁽²⁾, in Voigt's notation with x, y and z along a, b and c. Symmetry, and Kleinman's at low frequency, gives the entries that aren't listed, and all change sign in the inverted crystal.", "A powder's d is Kurtz and Perry's root mean square over orientations, which ignores phase matching. The largest d is a size, without its sign.", "Miller's ratio is the powder's d over the cube of the mean linear susceptibility.", "The values leave out spin–orbit coupling."], "caution": "Some of these results are doubtful; see the notes after them.", "values": {"powder_d_pm_per_V": 110, "largest_d_with_pump_and_harmonic_polarised_alike_pm_per_V": 151, "light_polarised_for_that_d": "at θ = 55° from z and φ = −41° from x", "d_pm_per_V": {"d14": 129, "d31": -16.3}, "refractive_indices_for_light_polarised": {"across c": 3.273, "along c": 3.312}, "miller_ratio_pm_per_V": 0.117}, "structure": {"cell": {"a": 5.844, "c": 11.229}, "sites": [["Cd", "2a", 0, 0, 0], ["Cd", "2c", 0, 0.5, 0.25], ["Sn", "2b", 0, 0, 0.5], ["Ge", "2d", 0, 0.5, 0.75], ["P", "8g", 0.2293, 0.2649, 0.6309]], "relaxed_in": "r²SCAN", "starting_structure": "a calculated one from the Open Quantum Materials Database"}, "ground_state": {"method": "r²SCAN", "program": "dft", "energy_above_hull_meV_per_atom": 4, "magnetic_order": "none"}, "notes_on_the_results": {"notes": ["The k-points, the basis and the real-space grids leave an error of up to about 9% of the largest entry of χ⁽²⁾. That is the program's own bound, whose part from the k-points was 2 to 25 times the true error in our tests.", "The remaining notes are on the crystal's structure and ground state.", "At its size, the gap in r²SCAN is typically 20 to 40% too narrow, by our tests, and can be under half the real one."]}, "run_times": {"this_property": ["r²SCAN DFPT Raman tensors and χ⁽²⁾ with their ground state (8 atoms, 4×4×4 k-mesh, 1,200-point k-mesh for the field's response in a reduced basis): 1.7 h on 16 vCPUs (AMD EPYC)."]}}